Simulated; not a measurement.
{"formula": "ScMoAl", "space_group": "Imma", "property": "optical response and colour of a metal", "method": {"name": "r²SCAN", "program": "dft", "known_error": "In our tests on 21 metals, its reflectance near 633 nm missed the measured one by 4 percentage points in the median, but by 19 to 28 in copper, TiN and AuAl₂, and in an earlier test by 38 in VN."}, "notes": ["The spectrum is that of independent particles, without local fields or spin–orbit coupling. The free electrons' damping isn't calculated, but taken as 0.1 eV. The transitions between bands are smeared by 0.1 eV, and their lifetimes, which would smooth peaks and dips, are left out.", "A reflectance is a flat surface's at normal incidence, and the colour is that of its mirror reflection in daylight. They and ε are means over polarisations. The film is free-standing and has that mean ε, and the sunlight is AM1.5G. The sphere is far smaller than the wavelength, and a value for a range is a mean over photon energy. The dip is the lowest clear local minimum from 390 to 750 nm, and its place is only rough.", "The lowest plasmon is taken as the first energy at which ε₁ rises through zero with an ε₂ under 2, or under 5 if that zero is sharp. The strongest peak of energy loss can lie far higher. Over 8 eV ε₁ often grazes zero, so the plasmon can be many eV wide, and another zero could have counted. Its energy hasn't been tested against measurement."], "structure": {"cell": {"a": 5.192, "b": 5.367, "c": 7.738}, "sites": [["Sc", "4e", 0, 0.25, 0.6178], ["Mo", "4c", 0.25, 0.25, 0.25], ["Al", "4a", 0, 0, 0]], "relaxed_in": "r²SCAN", "starting_structure": "a calculated one from the Alexandria database"}, "values": {"unscreened_plasma_energy_of_free_electrons_eV": 4.15, "least_unscreened_plasma_energy_over_polarisations_eV": 3.64, "polarisation_of_plasmon_and_onset": "along a", "lowest_plasmon_eV": 17.22, "interband_onset_eV": null, "reflectance_percent": {"450 nm": 53, "550 nm": 56, "633 nm": 58, "650 nm": 58}, "permittivity_at_633_nm": {"ε1": -3.0, "ε2": 23}, "dip_in_reflectance": {"wavelength_nm": 410, "reflectance_percent": 49}, "interband_ε2": {"0.5 eV": 60, "0.75 eV": 41, "1 eV": 43, "1.25 eV": 33, "1.5 eV": 23, "2 eV": 22, "3 eV": 13, "5 eV": 7.2}, "plasmonic_quality_−ε1/ε2_at_633_nm": 0.13, "colour_CIELAB": {"L*": 80, "a*": 0, "b*": 3, "C*": 3}, "sunlight_absorbed_by_an_opaque_piece_percent": 39, "daylight_through_a_10_nm_film_percent": 23, "width_of_hyperbolic_range_eV": 0.0, "absorption_of_a_small_sphere_in_water_um2_per_um3": {"400 to 700 nm": 16, "700 to 1350 nm": 5.0}, "mean_interband_ε2_from_800_to_2500_nm": 39}, "ground_state": {"method": "r²SCAN", "program": "dft", "energy_above_hull_meV_per_atom": 29, "magnetic_order": "none"}, "notes_on_the_results": {"notes": ["The free electrons' plasma energy is 4.15 eV (5.0 along a, 3.6 along b and 3.7 along c). The plasmon is given for light polarised along a, where the crystal conducts best. That polarisation's ε₁ first rises through zero at 2.04 eV, but with an ε₂ of 14 that is too damped to count as a plasmon. The lowest zero that is sharp, or has little loss, is the plasmon at 17.22 eV.", "For light polarised along a, the ε₂ of the transitions between bands is already over 1 at 0.3 eV, the lowest energy that is looked at, so no onset is given. A clear window, in which it stays under 1 just above the plasmon, is looked for only where the plasmon lies under 5 eV.", "At 633 nm, by axis, ε is −1.6 + 15i along a, −2.0 + 29i along b and −5.2 + 25i along c. Depending on the polarisation, it reflects 51% along a, 61% along b and 61% along c, a contrast of 10 points.", "The absorption of a small sphere of it in water has no strong, clear peak between 0.5 and 5 eV, but rises to 74 μm² per μm³ by 5 eV. The sphere's plasmon needs ε₁ near −3.5 and a small ε₂.", "From 5.86 eV to 7.36 eV, ε₁ is negative for one polarisation and positive for another, and that is the widest of several such stretches. But to count as hyperbolic it has to be larger in size than ε₂ in both, and no such range is 0.05 eV wide. Within that stretch it comes nearest at 6.92 eV, where ε is −2.2 + 7.4i along a, 1.3 + 4.9i along b and −0.56 + 6.2i along c."]}, "run_times": {"this_property": ["r²SCAN single point with independent-particle optics (6 atoms, 576 k-points, 288-point k-mesh for the optics, 83 bands, k·p interpolation between the k-points): 48 s on 4 vCPUs (AMD EPYC)."]}}